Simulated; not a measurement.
{"formula": "RbVBr3", "space_group": "P-3c1", "property": "electric field gradients and quadrupole couplings", "method": {"name": "r²SCAN+U+rVV10 (U = 1 eV on V)", "program": "dft", "known_error": "In our tests on 74 crystals, none a known magnet or with a U, 83 quadrupole couplings lay typically 10% from the measured ones, but small ones can be far off, and in four salts with nearly degenerate d orbitals Fe's Mössbauer splittings were mostly 1.6 to 3 times too large."}, "notes": ["The gradients are for atoms at rest. Vzz is the tensor's principal value of largest size. A coupling is the size of eQVzz/h, for the isotope's tabulated quadrupole moment Q (Stone, IAEA, INDC(NDS)-0833, 2021). A site's number counts its element's sites in the structure's order.", "The gradients are those of the magnetic state, whose order, uneven filling of the orbitals or slight distortion can give a site a gradient or an asymmetry that the structure's symmetry forbids. Where it makes a site's atoms differ, the largest is given. An NQR line leaves out the hyperfine field of that order, which would split it.", "The remaining notes are on the crystal's structure and ground state.", "In our tests on five chlorides and bromides, the gap in r²SCAN with a U was up to 1.5 eV too narrow.", "r²SCAN+U+rVV10 can choose the wrong magnetic order, or give one to a crystal that really has none."], "structure": {"cell": {"a": 12.775, "c": 6.285}, "sites": [["Rb", "6f", 0.3324, 0, 0.25], ["V", "2b", 0, 0, 0], ["V", "4d", "1/3", "2/3", 0.0387], ["Br", "6f", 0.8343, 0, 0.25], ["Br", "12g", 0.1675, 0.5012, 0.7892]], "relaxed_in": "r²SCAN+U+rVV10 (U = 1 eV on V)", "starting_structure": "a calculated one from the Materials Project"}, "values": {"sites": {"Rb": {"Vzz_1e21_V_per_m2": 1.55, "asymmetry": 0.13, "isotope": "87Rb", "quadrupole_coupling_size_MHz": 5.01, "highest_NQR_line_MHz": 2.51}, "V1": {"Vzz_1e21_V_per_m2": -0.26, "asymmetry": 0.0, "isotope": "51V", "quadrupole_coupling_size_MHz": 0.332, "highest_NQR_line_MHz": 0.071}, "V2": {"Vzz_1e21_V_per_m2": -0.26, "asymmetry": 0.0, "isotope": "51V", "quadrupole_coupling_size_MHz": 0.328, "highest_NQR_line_MHz": 0.07}, "Br1": {"Vzz_1e21_V_per_m2": -12.4, "asymmetry": 0.52, "Vzz_axis": "at right angles to c", "isotope": "79Br", "quadrupole_coupling_size_MHz": 92.6, "highest_NQR_line_MHz": 48.3}, "Br2": {"Vzz_1e21_V_per_m2": -12.3, "asymmetry": 0.55, "Vzz_axis": "at right angles to c", "isotope": "79Br", "quadrupole_coupling_size_MHz": 91.8, "highest_NQR_line_MHz": 48.1}}}, "ground_state": {"method": "r²SCAN+U+rVV10", "program": "dft", "energy_above_hull_meV_per_atom": 0, "magnetic_order": "antiferromagnetic"}, "notes_on_the_results": {"notes": ["By Löwdin's projections, Br1's p orbital along the axis of Vzz holds 1.94 electrons, and the two across it 1.82 each on average; Br2's p orbital along the axis of Vzz holds 1.94 electrons, and the two across it 1.82 each on average. These counts move charge from anions to cations, so they compare only between sites with like neighbours, and to about 0.03 electron. In our tests an imbalance of under 0.2 electron followed the gradient poorly."]}, "run_times": {"this_property": ["r²SCAN+U+rVV10 single point with electric field gradients (30 atoms, 45 k-points, spin-polarised): 52 s on 16 vCPUs (AMD EPYC).", "r²SCAN+U+rVV10 single point (30 atoms, 45 k-points, spin-polarised): 68 s on 16 vCPUs (AMD EPYC).", "Together these used 32 vCPU-minutes."]}}